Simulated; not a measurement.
{"fragment": "Al(CH3CH(CH2)CH3)2(EtCp)", "formula": "AlC15H27", "abbreviations": {"CH3CH(CH2)CH3": "isobutyl, C4H9", "EtCp": "ethylcyclopentadienyl, C7H9"}, "face": "NiAl(100)", "about": "Part of a network of reactions for the thermal atomic layer deposition of NiAl on itself. The slab was cut from the crystal at rev-vdW-DF2's lattice (a = 2.881 Å), and is 8.6 Å thick, with its lowest 57% of atoms held and Al outermost. In rev-vdW-DF2 its surface energy is 26% above that of the lowest face that was tried, (110), at chemical potentials midway between those of the film's equilibria with its two neighbouring solids. In rev-vdW-DF2's tests of this slab with Cl, CO and an adatom, a finer k-mesh than the energies' moved an energy of adsorption by up to 0.02 eV (1.4%), a wider cell (where the site was the same) by 0.007 eV (0.4%), and more held layers by 0.03 eV (1.9%), where the percentages are of those energies' mean size.", "method": "Plane-wave PAW DFT. rev-vdW-DF2 made the structures and vibrations, from starts that learned potentials proposed, and r²SCAN+rVV10, optB88-vdW and RPBE are single points on those structures. optB88-vdW is close kin to rev-vdW-DF2, so their agreement shows little, and RPBE has no dispersion, so it binds large fragments too weakly. A star marks what is adsorbed. Each fragment is alone in its cell on a clean face, where a film that grows is crowded and rough. Energies are electronic, with no zero-point energy unless they say so. The slab is Al72Ni54, with its lowest 72 atoms held, in a cell of 1.49 nm² by 30 Å, with a dipole correction. Its k-mesh is 2×2 shifted for structures and 3×3 shifted for energies, which are extrapolated from a Gaussian smearing of 0.2 eV. Each energy had a search for lower electronic states. rev-vdW-DF2's also tested for a magnet, and the other methods have spin only where it found one. Free molecules and solids were relaxed in rev-vdW-DF2 too, in cells and meshes of their own, and each method has one cutoff for them and the slab. Atoms count as bonded within 1.22 times the sum of their covalent radii plus 0.1 Å, and hollows of different stacking aren't told apart. Wavenumbers are with the slab held still, so by the reduced mass the stretch of a bond to one of its atoms is too low, by up to about half where that atom is much the lighter.", "search": "The learned potential PET-MAD relaxed 112 starts, which were made by docking it at random sites. It then tried 96 changes to the lowest. Another learned potential relaxed 144 more starts. DFT relaxed 6 of the proposed structures. Its state came from none of those searches' starts, but from a second search or a saddle's descent.", "known_errors": ["Against 9 binding energies of H, O and small molecules on Ru, Rh and Ir, derived from measurements, the mean absolute error was 0.33 eV (29% of the mean size) in rev-vdW-DF2, 0.49 (43%) in r²SCAN+rVV10, 0.33 (29%) in optB88-vdW and 0.29 (25%) in RPBE. In rev-vdW-DF2, all of them were too strong. RPBE's error is mostly that of NH₃ and two alkanes, which it binds too weakly or not at all. In rev-vdW-DF2, 7 differences between them of over 0.2 eV (0.61 on average) were 25% off, and 100% had the right sign. So rev-vdW-DF2 missed our pass mark (0.2 eV and 25%, with differences under 50% off and 85% right in sign). Trends between faces are barely tested. No measured case had a halogen, a precursor or a large ligand, or was on Mo or a compound.", "In all 26 whole reactions that were checked against tabulated enthalpies (of metal halides, carbonyls and RuO₄), all four methods put the way from the gaseous precursor to the film too far uphill, by a mean 1.6 to 1.9 eV a molecule (47% to 57% of the mean size). Their spread doesn't show this error, and how it's shared among the steps is unknown.", "A random 75 early fragments were searched again, about three times as hard and from another seed. In rev-vdW-DF2 that found a state over 0.1 eV lower (3% of a mean formation energy) in 6 of them, by at most 0.8 eV. The larger ones among them had had about 50 to 65 starts on PET-MAD, where later ones have 112."], "first_starts_that_became_something_else_on_PET-MAD": {"Al(CH3CH(CH2)CH3)(EtCp)* + CH3CH(CH2)CH3*": 14, "Al(EtCp)* + 2 CH3CH(CH2)CH3*": 5, "Al(CH3CH(CH2)CH3)2* + (EtCp)*": 2, "Al(cyclo[C(CH2CH3)CHCCHCH])(CH3CH(CH2)CH3)2* + H*": 1, "others": 1}, "adsorption_energy_eV": {"reaction": "Al(CH3CH(CH2)CH3)2(EtCp)(g) → Al(CH3CH(CH2)CH3)2(EtCp)*", "rev-vdW-DF2": -2.91, "r²SCAN+rVV10": -2.96, "optB88-vdW": -3.1, "RPBE": -0.51, "range": "2.59 eV, 109% of their mean size (0.19 eV without RPBE)", "signs": "agree"}, "formation_energy_eV": {"reaction": "Al(solid) + 15 CH4(g) → Al(CH3CH(CH2)CH3)2(EtCp)* + 16.5 H2(g)", "rev-vdW-DF2": 9.14, "r²SCAN+rVV10": 10.59, "optB88-vdW": 8.71, "RPBE": 13.97, "range": "5.26 eV, 50% of their mean size (1.88 eV without RPBE)", "signs": "agree"}, "desorption": {"about": "Whole, by detailed balance with an ideal gas, assuming that every collision sticks with no barrier, on 15 sites a nm². It may react sooner. The adsorbate's atoms vibrate harmonically on a rigid slab, with imaginary modes and those under 50 cm⁻¹ raised to that, which understates the entropy of what is loosely bound.", "°C": [200, 300, 400], "rev-vdW-DF2_zero_point_change_on_adsorbing_eV": -0.14, "free_energy_of_adsorption_at_10_Pa_eV": {"rev-vdW-DF2": [-1.36, -1.01, -0.66], "r²SCAN+rVV10": [-1.41, -1.06, -0.71], "optB88-vdW": [-1.55, -1.2, -0.85]}, "log10_rate_constant_per_s": {"rev-vdW-DF2": [-10.7, -5.2, -1.3], "r²SCAN+rVV10": [-11.3, -5.6, -1.7], "optB88-vdW": [-12.8, -6.9, -2.7], "range": [2.1, 1.7, 1.4]}, "unbound_at_this_structure_or_too_weakly_bound_for_a_rate_in": ["RPBE"]}, "in_rev-vdW-DF2": {"bonded": "Al to 2 Al; C to 1 Al (×5)", "bonds_to_the_slab_Å": {"Al1–Al(s)": [2.63, 3.17], "C2–Al(s)": [2.1], "C35–Al(s)": [2.05], "C36–Al(s)": [2.04], "C40–Al(s)": [2.03], "C42–Al(s)": [2.05]}, "own_bonds_Å": {"C2–C5": 1.55, "C5–C7": 1.53, "C5–C11": 1.53, "Al1–C15": 2.0, "C15–C18": 1.54, "C18–C20": 1.53, "C18–C24": 1.53, "C28–C32": 1.53, "C32–C35": 1.54, "C35–C36": 1.56, "Al1–C38": 2.01, "C36–C38": 1.54, "C38–C40": 1.53, "C35–C42": 1.57, "C40–C42": 1.57}, "bader_charge_e": "not given, as its basins were doubtful", "work_function_eV": {"clean": 4.24, "with_it": 4.03}, "largest_move_of_a_slab_atom_Å": 0.24, "wavenumbers_cm-1": "38 51 62 65 72 78 91 93 103 114 128 144 155 173 174 197 204 220 234 240 242 271 277 279 306 336 341 366 367 389 397 429 476 512 516 540 554 563 610 618 678 702 739 780 792 799 837 877 881 892 898 901 912 936 938 943 949 960 967 990 994 998 1006 1040 1043 1045 1060 1095 1138 1141 1151 1156 1162 1164 1178 1182 1186 1220 1247 1282 1288 1292 1314 1318 1330 1333 1341 1349 1359 1383 1387 1408 1418 1421 1422 1427 1427 1430 1433 1442 1446 1448 2763 2813 2829 2847 2858 2862 2873 2875 2886 2886 2891 2894 2901 2907 2922 2924 2938 2950 2957 2959 2962 2982 2987 2990 2992 2996 3006", "poses_and_their_eV_above_it_on_the_structures_mesh": [["Al to 2 Al; C to 1 Al (×5)", 0.0], ["Al to 4 Al and 1 Ni; C to 1 Al (×6); H to 1 Al", 0.44], ["Al to 1 Al; C to 1 Al (×5)", 0.44], ["Al to 1 Al; C to 1 Al (×5)", 0.51], ["C to 1 Al (×4)", 0.66]], "structure_Å": "Al1 0.00 0.00 2.47; C2 0.70 -2.53 2.27; H3 -0.30 -2.24 2.67; H4 0.52 -3.61 2.06; C5 1.71 -2.50 3.45; H6 1.88 -1.45 3.77; C7 3.08 -3.07 3.08; H8 3.57 -2.48 2.29; H9 3.75 -3.10 3.94; H10 2.98 -4.12 2.71; C11 1.14 -3.28 4.64; H12 1.01 -4.34 4.37; H13 0.16 -2.89 4.94; H14 1.81 -3.22 5.51; C15 -0.95 0.02 4.23; H16 -0.38 -0.66 4.89; H17 -0.72 1.04 4.61; C18 -2.46 -0.24 4.39; H19 -2.71 -0.21 5.47; C20 -2.87 -1.62 3.86; H21 -3.94 -1.81 4.02; H22 -2.30 -2.42 4.35; H23 -2.67 -1.68 2.77; C24 -3.29 0.86 3.72; H25 -3.04 1.86 4.12; H26 -3.08 0.88 2.63; H27 -4.37 0.70 3.85; C28 4.26 4.79 3.29; H29 5.14 4.14 3.27; H30 4.37 5.51 2.45; H31 4.28 5.38 4.22; C32 2.96 4.01 3.15; H33 2.11 4.72 3.15; H34 2.83 3.38 4.06; C35 2.84 3.10 1.92; C36 1.47 2.33 1.94; H37 0.70 2.94 2.45; C38 1.75 0.98 2.62; H39 1.90 1.13 3.72; C40 3.10 0.60 1.98; H41 3.65 -0.16 2.56; C42 3.90 1.95 1.90; H43 4.58 2.05 2.77; Al(s) 0.90 -2.06 0.24; Al(s) -1.14 -0.01 0.10; Al(s) 2.92 4.01 0.09; Al(s) 0.90 2.01 0.01; Al(s) 2.93 -0.02 0.06; Al(s) 4.94 2.00 0.13"}, "doubts": ["Some of these results are doubtful; see the notes after them."], "notes_on_the_results": {"doubts": ["It is 0.44 eV higher in rev-vdW-DF2 in the lowest pose found with no bond past the usual limit.", "It has a ring that lies on the slab, and holds its Al by only one carbon, so it's well on the way to splitting.", "In DFT 1 of its 6 starts didn't stay whole, and the lowest of those became Al(CH3CH(CH2)CH3)(EtCp)* + CH3CH(CH2)CH3*, so this minimum may be a high and short-lived one, whose energy is no guide to how strongly the face binds it."]}, "run_times": ["a search for a fragment's poses with the learned potential PET-MAD (169 atoms): 1,676 s on 16 vCPUs (AMD EPYC).", "relaxations with a learned potential, and not DFT (169 atoms): 55 s on one shared H100.", "rev-vdW-DF2 relaxation of a slab, 7 runs (126 to 169 atoms): 69 to 1,892 s each on 16 vCPUs (AMD EPYC, Intel Xeon).", "rev-vdW-DF2 single point on a slab, with a search for lower electronic states, 3 runs (126 to 169 atoms): 56 to 1,028 s each on 16 vCPUs (AMD EPYC, Intel Xeon).", "r²SCAN+rVV10 single point on a slab, with a search for lower electronic states, 2 runs (126 to 169 atoms): 351 to 704 s each on 16 vCPUs (AMD EPYC, Intel Xeon).", "optB88-vdW single point on a slab, with a search for lower electronic states, 2 runs (126 to 169 atoms): 168 to 435 s each on 16 vCPUs (Intel Xeon).", "RPBE single point on a slab, with a search for lower electronic states, 2 runs (126 to 169 atoms): 76 to 107 s each on 16 vCPUs (AMD EPYC, Intel Xeon).", "rev-vdW-DF2 force constants of an adsorbate by finite differences in the DFT code, 8 runs (169 atoms): 799 to 2,988 s each on 16 vCPUs (AMD EPYC, Intel Xeon)."]}